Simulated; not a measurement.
{"formula": "BiB2O4(OH)", "space_group": "P3_1", "property": "lattice thermal conductivity", "of": {"temperature_K": 300}, "method": {"name": "the phonons' Boltzmann equation with three-phonon, four-phonon and isotope scattering, and wave-like tunnelling between branches, on forces from r²SCAN", "program": "The DFT code, phono3py 4.13 and FourPhonon 1.3, with our own scripts for the force constants", "known_error": "In our test of r²SCAN near 300 K on 44 crystals that are bonded in three dimensions, it lay typically 13% above single crystals' measured values and 50% above polycrystals', and one in ten was off by a factor of 2. None of those was a metal or a magnet, or held hydrogen."}, "notes": ["The crystal is taken as perfectly ordered, and any mixing of its elements on one kind of site, as in a solid solution, would usually lower the conductivity, and greatly if their masses differ widely.", "The conductivity is a mean over directions, for the perfect lattice as it is at 0 K, whether or not that survives to this temperature.", "The force constants were fitted to the forces in 92 randomly displaced supercells, with Born charges found by perturbation theory with r²SCAN.", "The strongest bonds set the cubic forces' share, which says little of a loosely held atom.", "The carriers' medians are weighted by the heat that each mode carries, and that of the free path needn't be the product of the other two. These medians follow whichever modes still carry the heat, so more scattering can raise them.", "Branches are counted from the lowest at each wavevector.", "The phonons' mesh has 343 wavevectors, and a listed mode's share of the heat is that of all its equivalent wavevectors together. The modes nearest Γ also stand for the longer waves that the mesh misses, so their shares, and those of the lowest frequencies, depend on the mesh. The four-phonon rates are sampled at random, so the lifetime and share of a mode that is scattered mostly that way can be far off.", "Tunnelling between branches is in the conductivity, and is left out of the shares of the heat and of the medians.", "Hydrogen's zero-point motion is large, and its effect on the force constants is left out. In our test, r²SCAN gave LiH 1.5 times its measured conductivity, and NaH 3 times a pressed pellet's.", "Wavevectors q are in the reciprocal axes of the conventional cell.", "The vibrations are calculated without spin–orbit coupling, which can shift them with such heavy atoms.", "The remaining notes are on the crystal's structure and ground state.", "With spin–orbit coupling a gap in r²SCAN is usually too narrow, so it needn't be nearer the real one than the gap without."], "structure": {"cell": {"a": 6.688, "c": 6.681}, "sites": [["Bi", "3a", 0.0505, 0.4328, 0], ["H", "3a", 0.5681, 0.2388, 1.0093], ["B", "3a", 0.1105, 0.103, 0.402], ["B", "3a", 0.3899, 0, 0.2156], ["O", "3a", 0.0125, 0.0677, 0.9293], ["O", "3a", 0.1335, 0.3353, 0.4081], ["O", "3a", 0.144, 0.5765, 0.6929], ["O", "3a", 0.3405, 0.1487, 0.3438], ["O", "3a", 0.5455, 0.3968, 0.7694]], "relaxed_in": "r²SCAN", "starting_structure": "a calculated one from the Materials Cloud three-dimensional crystals database, as copied in the data set Massive Atomic Diversity"}, "values": {"conductivity_W_per_m_K": 1.3, "conductivity_by_axis_W_per_m_K": {"a": 0.99, "b": 0.99, "c": 1.9}, "isotopically_pure_conductivity_W_per_m_K": 1.3, "conductivity_in_100_nm_grains_W_per_m_K": 1.2, "conductivity_by_axis_within_one_100_nm_grain_W_per_m_K": {"a": 0.91, "b": 0.91, "c": 1.8}, "frequency_below_which_heat_is_carried_in_100_nm_grains_cm-1": {"50%": 150, "90%": 510}, "percent_of_heat_by_the_lowest_three_branches_in_100_nm_grains": 37, "lattice_thermal_diffusivity_mm2_per_s": 0.54, "isochoric_heat_capacity_MJ_per_m3_K": 2.38, "heat_carriers": {"median_free_path_nm": 2.2, "median_speed_km_per_s": 2.0, "median_lifetime_ps": 1.0, "percent_of_heat_capacity_that_carries_half_the_heat": 2.8}, "frequency_below_which_heat_is_carried_cm-1": {"50%": 106, "90%": 506}, "percent_of_heat_by_frequency_cm-1": {"0 to 100": 49, "100 to 200": 11, "200 to 300": 12, "300 to 400": 5, "400 to 500": 13, "500 to 600": 3, "600 to 700": 5, "over 700": 2}, "percent_of_heat_by_branch": {"1": 14, "2": 21, "3": 7, "4": 1, "5": 2, "6": 3, "7 to 81": 52}, "modes_that_carry_the_most_heat": [{"branch": 2, "at": "q = (1/7, 0, 0)", "equivalent_wavevectors": 6, "frequency_cm-1": 26, "speed_km_per_s": 2.9, "lifetime_ps": 15, "percent_of_heat": 8.1}, {"branch": 1, "at": "q = (1/7, 0, 1/7)", "equivalent_wavevectors": 6, "frequency_cm-1": 28, "speed_km_per_s": 2.3, "lifetime_ps": 12, "percent_of_heat": 3.5}, {"branch": 3, "at": "q = (1/7, 0, 0)", "equivalent_wavevectors": 6, "frequency_cm-1": 43, "speed_km_per_s": 4.3, "lifetime_ps": 2.5, "percent_of_heat": 3.1}, {"branch": 2, "at": "q = (0, 1/7, 1/7)", "equivalent_wavevectors": 6, "frequency_cm-1": 33, "speed_km_per_s": 2.6, "lifetime_ps": 7.7, "percent_of_heat": 2.7}, {"branch": 1, "at": "q = (1/7, 0, 0)", "equivalent_wavevectors": 6, "frequency_cm-1": 21, "speed_km_per_s": 2.3, "lifetime_ps": 7.5, "percent_of_heat": 2.6}, {"branch": 1, "at": "q = (0, 1/7, 1/7)", "equivalent_wavevectors": 6, "frequency_cm-1": 27, "speed_km_per_s": 2.2, "lifetime_ps": 8.8, "percent_of_heat": 2.3}, {"branch": 2, "at": "q = (1/7, 0, 1/7)", "equivalent_wavevectors": 6, "frequency_cm-1": 29, "speed_km_per_s": 2.1, "lifetime_ps": 8.6, "percent_of_heat": 2.0}, {"branch": 1, "at": "q = (0, 0, 1/7)", "equivalent_wavevectors": 2, "frequency_cm-1": 12, "speed_km_per_s": 2.5, "lifetime_ps": 12, "percent_of_heat": 1.5}], "heat_capacity_weighted_anharmonic_linewidth_percent_of_frequency": 4.0, "cubic_forces_at_classical_thermal_displacements_percent_of_harmonic": 12, "four_phonon_percent_of_heat_carrying_phonons_scattering": 16, "tunnelling_percent_of_conductivity": 37}, "ground_state": {"method": "r²SCAN", "program": "dft", "energy_above_hull_meV_per_atom": 5, "magnetic_order": "none"}, "notes_on_the_results": {"notes": ["The conductivity would be 19% higher without four-phonon scattering, and unchanged in the relaxation-time approximation.", "Our own correction for the longest sound waves, which phono3py's mesh samples poorly, gives 7% of the conductivity.", "The grains' walls are taken to scatter every phonon. The conductivity in grains includes 0.48 W/(m K) of tunnelling, which was calculated again with the walls' scattering added to the modes' widths. The values by axis within one grain include tunnelling.", "Tunnelling isn't calculated again for the mean values without four-phonon scattering and with one isotope of each element, but is held at 0.48 W/(m K).", "By the fitted force constants, the lowest optical mode at Γ is 55 cm⁻¹, moving the atoms mostly perpendicular to c, with 89% of its kinetic energy on Bi; and the lowest mode of the waves that double the cell, at L, is 42 cm⁻¹, with 92% of its kinetic energy on Bi. A mode can be low because its atoms are heavy, so these shares needn't show which atom is held most loosely.", "A separate calculation of its harmonic spectrum, by frozen waves, found no imaginary mode at its own wavevectors.", "The remaining notes are on the crystal's structure and ground state.", "Without spin–orbit coupling, a wide gap in r²SCAN of an oxide of Bi is typically within about 10% of the measured edge of absorption."]}, "run_times": {"this_property": ["Drawing of randomly displaced supercells: 4 s on 4 vCPUs (AMD EPYC).", "r²SCAN single point, 84 runs: from 9 s (135 atoms, 2 k-points) to 21 s (135 atoms, 2×2×2 k-mesh) on 16 vCPUs (AMD EPYC), summing to 17 min.", "r²SCAN single point, 12 runs (81 atoms, 4 k-points): 16 to 31 s each on 4 vCPUs (AMD EPYC), summing to 5.2 min.", "r²SCAN DFPT permittivity and Born charges with their ground state (27 atoms, 4×4×4 k-mesh, further k-points of its own for the field's response): 17 s on 16 vCPUs (AMD EPYC).", "phono3py and FourPhonon, phonon Boltzmann transport with three-phonon scattering and randomly sampled four-phonon processes, after a fit of force constants to given forces (27 atoms, 343 three-phonon q-points): 15 min on 16 vCPUs (AMD EPYC).", "Together these used 9.0 vCPU-hours."]}}